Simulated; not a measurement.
{"formula": "SrGeTeO6", "space_group": "P312", "property": "relaxed structure and formation energy", "method": {"name": "r²SCAN", "program": "dft", "known_error": "On oxides and halides in our tests, it missed measured formation enthalpies by 0.07 eV per atom and volumes by 1% on average. Its competing phases and elements may have used any of our builds. Put on one zero, their energies agreed within 0.13 meV per atom in nine of ten, but about one magnetic run in fifty ended in another state."}, "notes": ["A learned potential took the relaxation's first steps, and DFT finished it. No distortion of lower symmetry was looked for, except any that an order of spins or orbitals brings, so the crystal may be unstable against one.", "The values with spin–orbit coupling rest on a further run, with no atom moved. All the others leave it out.", "The hull is built from a list of measured and predicted phases of these elements, in the same method. Most of those were relaxed by a learned potential and then loosely by DFT, which in a few left the potential's cell as it was.", "Our list of phases has no other structure of this formula, so none was compared.", "The gap in r²SCAN is typically 20 to 30% too narrow, by our tests."], "values": {"formation_energy_eV_per_atom": -1.972, "energy_above_hull_meV_per_atom": 0, "cohesive_energy_eV_per_atom": 4.75, "band_gap_eV": 4.0, "gap_is_direct": false, "least_direct_gap_eV": 4.2, "density_g_per_cm3": 5.24, "volume_Å3_per_atom": 13.51, "magnetic_order": "none", "formation_energy_with_spin_orbit_eV_per_atom": -1.964, "band_gap_with_spin_orbit_eV": 4.0, "least_direct_gap_with_spin_orbit_eV": 4.19, "dimensions_of_bonding": 3, "is_polar": false, "nearest_neighbours_Å": {"Ge–O": 1.9, "Te–O": 1.93, "Sr–O": 2.54}, "neighbours": {"Sr": "6 O at 2.54 Å [SrO₆ octahedron, angles 83 to 98°]", "Ge": "6 O at 1.90 Å [GeO₆ octahedron, angles 81 to 98°]", "Te": "6 O at 1.93 Å [TeO₆ octahedron, angles 80 to 98°]", "O": "1 Ge at 1.90 Å, 1 Te at 1.93 Å (Ge–O–Te 100°) and 1 Sr at 2.54 Å"}, "lowest_mixture_of_other_formulas": [{"formula": "SrTeO4", "space_group": "Pbcn", "share_of_atoms": 0.667, "formation_energy_eV_per_atom": -1.962, "structure_is_from": "the Materials Project"}, {"formula": "GeO2", "space_group": "P4_2/mnm", "share_of_atoms": 0.333, "formation_energy_eV_per_atom": -1.818, "structure_is_from": "the Materials Project"}], "energy_above_that_mixture_meV_per_atom": -58}, "measured": ["Measured at an unlisted temperature: a = 5.066 Å and c = 5.404 Å (Woodward et al., Journal of Solid State Chemistry 147, 99, 1999; COD 1522217). The relaxed volume is 1.2% larger. In the measured cell, the relaxed fractional coordinates put every atom within 0.05 Å of its measured place.", "Measured: volume 13.34 Å³/atom (diffraction)."], "structure": {"cell": {"a": 5.079, "c": 5.442}, "sites": [["Sr", "1a", 0, 0, 0], ["Ge", "1d", "1/3", "2/3", 0.5], ["Te", "1f", "2/3", "1/3", 0.5], ["O", "6l", 0.004, 0.3823, 0.6977]], "relaxed_in": "r²SCAN", "before_relaxation": {"source": "a measured one from the Crystallography Open Database", "space_group": "P312", "cell": {"a": 5.066, "c": 5.404}, "sites": [["Sr", "1a", 0, 0, 0], ["Ge", "1d", "1/3", "2/3", 0.5], ["Te", "1f", "2/3", "1/3", 0.5], ["O", "6l", 0.005, 0.38, 0.6889]]}}, "notes_on_the_results": {"notes": ["Through its 6 O, Sr shares corners with 6 Ge and 6 Te. Through its 6 O, Ge shares edges with 3 Te, and corners with 6 Sr. Through its 6 O, Te shares edges with 3 Ge, and corners with 6 Sr.", "The formation energy is relative to fcc Sr (ferromagnetic in r²SCAN, unlike the real metal; the moments lower that metal by about 8 meV per Sr atom), diamond Ge, trigonal Te and O₂ molecules.", "The relaxed crystal is itself among the listed phases, one from the Materials Project, and the Materials Project or the COD lists a sample in its space group.", "No moments survive from a start with parallel spins.", "The band gap is indirect, from a point near k = (0.65, −0.31, 0.23) to Γ. The least direct gap lies at Γ. Here k is in the reciprocal axes of the conventional cell."]}, "run_times": {"relaxation_and_ground_state": ["r²SCAN single point, 3 runs (9 atoms): from 4 s (4×4×4 k-mesh) to 10 s (448 k-points) on 4 vCPUs (AMD EPYC), summing to 19 s.", "r²SCAN relaxation (9 atoms, 81 k-points, 5 steps): 9 s on 4 vCPUs (Intel Xeon Platinum 8488C).", "r²SCAN single point with band energies, 3 runs (9 atoms, 81 k-points): from 5 s (bands at 21 k-points) to 14 s (bands at 66 k-points) on 4 vCPUs, summing to 25 s.", "r²SCAN+SOC single point with band energies (9 atoms, 4×4×4 k-mesh, bands at 11 k-points): 15 s on 4 vCPUs (Intel Xeon 6975P-C).", "Together these used 4.5 vCPU-minutes."]}}